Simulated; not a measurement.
{"formula": "VFeB3", "space_group": "Cmcm", "property": "relaxed structure and formation energy", "method": {"name": "r²SCAN", "program": "dft", "known_error": "On magnetic metals in our tests, it missed measured formation enthalpies by 0.08 eV per atom and volumes by 2% on average. Its competing phases and elements may have used one too. Put on one zero, their energies agreed within 0.13 meV per atom in nine of ten, but about one magnetic run in fifty ended in another state."}, "notes": ["A learned potential took the relaxation's first steps, and DFT finished it. No distortion of lower symmetry was looked for, except any that an order of spins or orbitals brings, so the crystal may be unstable against one.", "The hull is built from a list of measured and predicted phases of these elements, in the same method. Most of those were relaxed by a learned potential and then loosely by DFT, which in a few left the potential's cell as it was.", "In our tests the cohesive energies of 22 transition metals missed by 0.4 eV per atom on average, and a compound carries its elements' errors in proportion.", "The states at the Fermi level are averaged over about 0.1 eV.", "A label such as B1 counts that element's sites, in the structure's order.", "The formation energy is relative to bcc V, ferromagnetic bcc Fe and α-rhombohedral B.", "Our list of phases has no other structure of this formula, so none was compared.", "r²SCAN puts the magnetic metals Cr, Fe and Co too low in energy beside many of their compounds, so one that has been made can seem unstable, most of all where that element is among its competing phases. In our tests, the formation energies of CoSb, Co₂P, Zr₂Co, HfCo₂, FeGe, FeSi and Cr₃Si lay about 0.1 to 0.2 eV per atom above measured ones, but those of Pt's alloys with Cr or Fe (CrPt₃, FePt, FePt₃ and Fe₃Pt) lay about as far below.", "r²SCAN can give a metal moments that are too large, or that the real one lacks, and can choose the wrong order."], "structure": {"cell": {"a": 2.992, "b": 17.698, "c": 2.959}, "sites": [["V", "4c", 0, 0.0726, 0.25], ["Fe", "4c", 0, 0.7963, 0.25], ["B", "4c", 0, 0.3774, 0.25], ["B", "4c", 0, 0.4752, 0.25], ["B", "4c", 0, 0.6776, 0.25]], "relaxed_in": "r²SCAN", "before_relaxation": {"source": "a calculated one from the Alexandria database", "space_group": "Cmcm", "cell": {"a": 3.024, "b": 17.634, "c": 2.953}, "sites": [["V", "4c", 0, 0.074, 0.25], ["Fe", "4c", 0, 0.7973, 0.25], ["B", "4c", 0, 0.3765, 0.25], ["B", "4c", 0, 0.4751, 0.25], ["B", "4c", 0, 0.6789, 0.25]]}}, "values": {"formation_energy_eV_per_atom": -0.574, "energy_above_hull_meV_per_atom": 0, "cohesive_energy_eV_per_atom": 6.16, "band_gap_eV": 0.0, "states_at_fermi_level_per_eV_per_atom": 0.36, "unenhanced_sommerfeld_coefficient_mJ_per_K2_per_mol_of_atoms": 0.86, "density_g_per_cm3": 5.9, "volume_Å3_per_atom": 7.84, "magnetic_order": "antiferromagnetic", "kind_of_order_is_decided_in_this_method": true, "net_moment_μB_per_formula_unit": 0.0, "dimensions_of_bonding": 3, "is_polar": false, "nearest_neighbours_Å": {"B–B": 1.72, "Fe–B": 2.07, "V–B": 2.27}, "neighbours": {"V": "12 B (4 at 2.27, 6 at 2.28 and 2 at 2.39 Å), 2 Fe at 2.75 Å and 6 V (2 at 2.96, 2 at 2.97 and 2 at 2.99 Å)", "Fe": "7 B (2 at 2.07, 1 at 2.10 and 4 at 2.15 Å), 4 Fe at 2.67 Å and 2 V at 2.75 Å", "B1": "3 B (1 at 1.73 and 2 at 1.77 Å), 2 Fe at 2.07 Å and 4 V at 2.28 Å", "B2": "3 B (2 at 1.72 and 1 at 1.73 Å) and 6 V (4 at 2.27 and 2 at 2.28 Å)", "B3": "2 B at 1.77 Å (113° apart), 5 Fe (1 at 2.10 and 4 at 2.15 Å) and 2 V at 2.39 Å"}, "lowest_mixture_of_other_formulas": [{"formula": "V5Fe2B12", "space_group": "Immm", "share_of_atoms": 0.76, "formation_energy_eV_per_atom": -0.668, "structure_is_from": "our own calculations"}, {"formula": "FeB", "space_group": "Cmcm", "share_of_atoms": 0.24, "formation_energy_eV_per_atom": -0.265, "structure_is_from": "the Materials Project"}], "energy_above_that_mixture_meV_per_atom": -3}, "notes_on_the_results": {"notes": ["The relaxed crystal is itself among the listed phases, one built by analogy with a form of VCoB₃."]}, "run_times": {"relaxation_and_ground_state": ["The learned potential PET-OMat, first guess at the structure, which DFT may not use (10 atoms): 12 s on 4 vCPUs (AMD EPYC).", "r²SCAN single point, 4 runs (10 atoms): from 9 s (120 k-points, spin-polarised) to 19 s (640 k-points, spin-polarised, light settings) on 4 vCPUs (AMD EPYC), summing to 52 s.", "r²SCAN single point, 18 runs (spin-polarised): from 5 s (10 atoms, 800 k-points, light settings) to 40 s (40 atoms, 260 k-points, light settings) on 16 vCPUs (AMD EPYC), summing to 4.6 min.", "r²SCAN relaxation, 5 runs: from 11 s (10 atoms, 560 k-points, 7 steps) to 39 s (20 atoms, 240 k-points, spin-polarised, 10 steps) on 16 vCPUs (AMD EPYC), summing to 1.8 min.", "r²SCAN single point with band energies (10 atoms, 1,056 k-points, bands at 434 k-points, spin-polarised): 25 s on 16 vCPUs (AMD EPYC).", "Together these used 1.9 vCPU-hours."]}}